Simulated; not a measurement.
{"formula": "Ra2SrSe3", "space_group": "P-3m1", "property": "point defect", "of": {"defect": "interstitial Se"}, "method": {"name": "HSE06 supercell at one k-point, with the atoms held where r²SCAN+rVV10 left them after a search in PBEsol, and corrected for its size", "program": "VASP 6.6.1, with our DFT code for the band gap and the permittivities, and pydefect 0.10.1 for the correction", "known_error": "This sort of defect wasn't checked systematically, but donors' levels deeper than 0.1 eV were 0.3 eV from measured ones on average, and anion vacancies' 0.5 eV."}, "notes": ["Charges from +2 to −2 were calculated, in a supercell of 54 atoms whose images lie 14.0 Å apart. There, at one mean-value k-point, away from Γ, VASP relaxed 17 defect structures with PBEsol, and then, with r²SCAN+rVV10, the best at each charge that the defect held. A relaxation stops, often at its first step in the second functional, once it is predicted to gain under 4 meV more in the first or 8 meV in the second, and that gain is counted. One that runs out of steps may have up to 50 meV left. The size correction (after Kumagai and Oba) uses a static permittivity of 11.4 to 11.6 by axis.", "Only its likeliest places were calculated, so a lower one may have been missed. Only the nearest neighbours are listed, so longer bonds may be left out.", "The remaining notes are on the crystal's structure and ground state.", "Nearly all the compounds of Ra from which the hull is built are copies of like elements' compounds, so a missing competing phase is likelier than usual.", "The gap in r²SCAN+rVV10 is typically 20 to 30% too narrow, by our tests.", "With spin–orbit coupling a gap in r²SCAN+rVV10 is usually too narrow, so it needn't be nearer the real one than the gap without."], "caution": "Some of these results are doubtful; see the notes after them.", "structure": {"cell": {"a": 4.67, "c": 11.512}, "sites": [["Ra", "2d", "1/3", "2/3", 0.3243], ["Sr", "1a", 0, 0, 0], ["Se", "1b", 0, 0, 0.5], ["Se", "2d", "1/3", "2/3", 0.8514]], "relaxed_in": "r²SCAN+rVV10", "starting_structure": "a guess, made by putting other elements into another crystal's structure, with its cell estimated from like compounds, by learned potentials and a fit to DFT's volumes"}, "values": {"host_band_gap_eV": 2.96, "stable_charges": [2, 0, -2], "transition_levels": [{"charges": "+2/0", "above_valence_band_eV": 0.56, "below_conduction_band_eV": 2.4}, {"charges": "0/-2", "above_valence_band_eV": 2.64, "below_conduction_band_eV": 0.32}]}, "ground_state": {"method": "r²SCAN+rVV10", "program": "our DFT code", "energy_above_hull_meV_per_atom": 22, "magnetic_order": "none"}, "notes_on_the_results": {"notes": ["VASP then ran HSE06 on five of the defect's structures and on the perfect cell, with the atoms held. Those are the states that were stable in r²SCAN or might become so, and the hybrid hasn't tested any other charge. The valence-band top is the perfect cell's highest level, moved by r²SCAN's step from its k-point to the true top, and the gap of 3.0 eV is HSE06's by our DFT code. These values leave out spin–orbit coupling, which narrows the ground state's gap by 0.14 eV.", "As the Fermi level rises through the gap, the defect's charge goes from +2 to 0, then −2. (+2/0) lies 0.56 eV above the valence-band top and 2.40 eV below the conduction-band bottom. It takes more than one electron at once (negative U), and there the charge +1 lies 0.10 eV higher. (0/−2) lies 2.64 eV above the valence-band top and 0.32 eV below the conduction-band bottom. It takes more than one electron at once (negative U), and there the charge −1 lies 0.20 eV higher.", "Counting from the valence-band top, the study from r²SCAN+rVV10's energies, in the same gap, has (+2/0) at 0.55 eV; (0/−2) at 2.60 eV.", "At a charge of −2, it has 1 Sr at 2.82 Å, 3 Ra at 2.97 Å and 4 Se at 3.35 Å. At a charge of 0, it has 2 Se at 2.54 to 2.80 Å, 1 Sr at 2.80 Å and 1 Ra at 3.00 Å. At a charge of +2, it has 3 Se at 2.49 to 2.61 Å and 1 Sr at 2.88 Å, and one Sr atom has moved 0.8 Å away from it.", "HSE06 often makes so wide a gap too narrow, by a few tenths of an eV or, in the widest, by over 2 eV, so levels may lie further from one edge or both than is given, and one just inside the true gap may be missed."]}, "run_times": {"this_property": ["Our DFT code, r²SCAN single point, 2 runs (6 atoms): 9 s (50 k-points) and 15 s (243 k-points) on 4 vCPUs (Intel Xeon).", "Our DFT code, r²SCAN single point with band energies, 3 runs (6 atoms): from 8 s (72 k-points, bands at 4 k-points) to 17 s (50 k-points, bands at 52 k-points) on 4 vCPUs (Intel Xeon), summing to 38 s.", "Our DFT code, HSE06 single point with band energies (6 atoms, 50 k-points, bands at 1 k-point): 1.7 min on 16 vCPUs (Intel Xeon).", "Our DFT code, r²SCAN DFPT Γ-point phonons, permittivity and Born charges with their ground state (6 atoms, 72 k-points, 72-point k-mesh for the field's response in a reduced basis, 400-point k-mesh for the sum of the electric susceptibility): 3.1 min on 16 vCPUs (Intel Xeon).", "pydefect, finite-size charge corrections, 20 runs: 2 to 3 s each on 4 vCPUs (AMD EPYC), summing to 52 s.", "Its runs, timed or not, include those on the perfect crystal, and the semilocal search for the defect's structures."]}}